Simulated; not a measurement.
{"property": "energy of a planar fault in a random alloy", "host": "Ir", "host_structure": "fcc", "alloy": "Ir(1−x)Ru(x) at x = 0.333", "fault": "intrinsic stacking fault on (1 1 1)", "series": ["The intrinsic stacking fault on (1 1 1) in fcc Ir(1−x)Ru(x)"], "definition": "The energy is the excess over the same cell before it slips, for each unit of area. It's the mean over six planes, each slipped in turn, with no atoms changing places, and so with no segregation. The alloy is taken as random, in the host's structure, and needn't be stable so.", "method": "r²SCAN, with plane waves and PAW, in a leaning periodic cell of 72 atoms with no vacuum, and one fault in its 13 Å. The cell is a special quasirandom one of our own making, with as many guests in each plane, annealed so that their pairs, and the changes in those on slipping, are near a random alloy's. Its volume and atoms were relaxed. After each slip the atoms and the cell's height relaxed again. The plane waves faded out smoothly about a cutoff of 570 eV, with Gaussian smearing of 0.2 eV, and energies are taken to zero width. It was relaxed on 3×3×2 k-points, and its energy is on 6×6×4. The DFT code's search for lower electronic states ran on each final structure, on the coarser mesh, and included magnetic ones. PBEsol and RPBE repeated every slip as single points on r²SCAN's structures, at 360 and 360 eV. The structures were scaled by 0.996 for PBEsol and 1.011 for RPBE, which brings the pure host to that functional's own volume. There is no spin–orbit coupling, and no vibration or temperature. r²SCAN took 3 such cells, from different seeds, and the energy is their mean. The other methods took the first alone, and add r²SCAN's change from that to the mean. The details below are the first's.", "known_errors": "The changes from the pure host missed their check against six measured alloys, of Cu, Ag, Ni and Ge. All fell, as measured, but five fell too far, and the median error was 91% (19 mJ/m²). In Cu that can take the energy below zero, where the measured ones stay positive. The one semiconductor was GeSi, whose measured change is within its own error. Real alloys needn't be random. Denser k-meshes moved three metallic alloys' energies by about 2 mJ/m² or less, which is up to a third of a small one. Six pure metals in this short cell were within 3 mJ/m² of their own records, which is 16% for Ag. Dilute cells from different seeds can be alike, and then understate the error. ", "fault_energy_mJ_per_m2": {"r2SCAN": 166, "PBEsol": 140, "RPBE": 131}, "agreement": "The methods agree on the sign. They span 35, or 24% of their mean size.", "by_cell_r2SCAN_mJ_per_m2": [166, 167, 166], "by_slip_mJ_per_m2": {"r2SCAN": [165, 162, 167, 167, 173, 159], "PBEsol": [139, 136, 141, 140, 147, 134], "RPBE": [130, 128, 132, 132, 138, 125]}, "standard_deviation_of_single_slips_r2SCAN_mJ_per_m2": 4.8, "at_the_fault_r2SCAN": {"on_the_coarser_mesh_mJ_per_m2": 111, "expansion_along_the_normal_ang": -0.03, "bonds_across_a_plane": {"Ir–Ir": {"count": 16.0, "mean_ang": 2.706}, "Ir–Ru": {"count": 16.0, "mean_ang": 2.687}, "Ru–Ru": {"count": 4.0, "mean_ang": 2.675}}}, "before_the_slip_r2SCAN": {"a_ang": 3.824, "a_over_the_host's": 0.9945, "bonds_in_the_cell": {"Ir–Ir": {"count": 191.0, "mean_ang": 2.713}, "Ir–Ru": {"count": 194.0, "mean_ang": 2.699}, "Ru–Ru": {"count": 47.0, "mean_ang": 2.687}}, "mean_bader_charges_e": {"Ir": -0.13, "Ru": 0.27}, "cell_ang": [[8.112, -4.683, 0.0], [0.0, 9.367, 0.0], [0.0, 0.0, 13.247]], "atoms_ang": ["Ir 1.358 0.793 1.105", "Ru 2.704 3.144 1.106", "Ir 4.072 0.776 1.100", "Ir 5.396 3.127 1.126", "Ir 6.765 0.771 1.104", "Ir 0.001 7.798 1.122", "Ru 1.359 5.456 1.097", "Ir 2.722 -1.582 1.099", "Ru 4.050 5.468 1.104", "Ru 5.403 -1.578 1.084", "Ir 6.730 -3.890 1.106", "Ir -0.002 3.133 1.091", "Ir 2.706 1.571 3.312", "Ir 4.070 3.908 3.302", "Ru 5.424 1.563 3.322", "Ru 6.751 3.890 3.306", "Ru -0.013 6.246 3.314", "Ir 1.336 -0.790 3.316", "Ir 2.705 6.241 3.295", "Ir 4.082 -0.782 3.307", "Ru 5.413 -3.124 3.305", "Ir 6.753 -0.770 3.331", "Ir -0.022 1.558 3.327", "Ir 1.341 3.917 3.306", "Ir -0.001 0.019 5.512", "Ru 1.336 2.343 5.533", "Ir 2.704 0.004 5.532", "Ir 4.064 2.333 5.520", "Ru 5.426 -0.012 5.510", "Ir 6.750 2.323 5.508", "Ru -0.014 4.669 5.517", "Ir 1.337 7.011 5.513", "Ir 2.695 4.676 5.516", "Ir 4.086 -2.336 5.531", "Ir 5.415 4.696 5.524", "Ru 6.764 -2.320 5.520", "Ru 1.359 0.790 7.718", "Ir 2.711 3.122 7.720", "Ir 4.070 0.776 7.732", "Ru 5.400 3.129 7.742", "Ir 6.746 0.775 7.728", "Ir -0.005 7.811 7.733", "Ir 1.348 5.461 7.723", "Ir 2.723 -1.560 7.741", "Ru 4.069 5.471 7.736", "Ru 5.401 -1.574 7.727", "Ir 6.746 -3.894 7.722", "Ir -0.006 3.112 7.706", "Ir 2.716 1.552 9.930", "Ir 4.077 3.909 9.922", "Ru 5.419 1.554 9.932", "Ir 6.751 3.885 9.926", "Ru -0.013 6.235 9.949", "Ir 1.357 -0.784 9.928", "Ir 2.722 6.256 9.931", "Ru 4.080 -0.789 9.943", "Ru 5.396 -3.101 9.938", "Ir 6.734 -0.776 9.952", "Ir -0.016 1.559 9.929", "Ir 1.339 3.918 9.942", "Ir -0.003 0.013 12.138", "Ir 1.341 2.359 12.150", "Ir 2.726 -0.017 12.132", "Ir 4.064 2.332 12.147", "Ru 5.413 -0.025 12.129", "Ir 6.760 2.314 12.130", "Ru -0.009 4.683 12.139", "Ir 1.351 7.004 12.149", "Ir 2.699 4.690 12.163", "Ru 4.087 -2.331 12.141", "Ir 5.404 4.713 12.143", "Ru 6.731 -2.316 12.148"]}, "run_times": ["r²SCAN relaxation of the perfect crystal, in the DFT code (1 atoms): 14 s on 8 vCPUs (AMD EPYC).", "r²SCAN relaxation and single point of the perfect alloy, in the DFT code, 3 runs (72 atoms): 1,030 to 1,153 s each on 16 vCPUs (AMD EPYC).", "r²SCAN relaxation and single point of the alloy, slipped on one plane, in the DFT code, 18 runs (72 atoms): 806 to 1,459 s each on 16 vCPUs (AMD EPYC).", "PBEsol search for the perfect crystal's volume, in the DFT code (1 atoms): 5 s on 8 vCPUs (AMD EPYC).", "PBEsol single points on r²SCAN's structures, in the DFT code, 7 runs (72 atoms): 199 to 336 s each on 16 vCPUs (AMD EPYC).", "RPBE search for the perfect crystal's volume, in the DFT code (1 atoms): 4 s on 8 vCPUs (AMD EPYC).", "RPBE single points on r²SCAN's structures, in the DFT code, 7 runs (72 atoms): 210 to 299 s each on 16 vCPUs (AMD EPYC)."]}